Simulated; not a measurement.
{"material": "amorphous In₈₁Zr₁₂Ga₇ oxide", "family": "amorphous oxide semiconductors", "design": {"base": "In", "second": "Zr", "second_percent": 12, "third": "Ga", "third_percent": 7, "fourth": null, "fourth_percent": 0}, "nominal_atomic_percent": {"Ga": 2.73, "In": 31.64, "O": 60.94, "Zr": 4.69}, "method": "The learned potential PET-MAD-S 1.6 cooled 6 melts of about 99 atoms (starting temperature 3100 to 3600 K) at 68 to 230 K/ps, with its pressure corrected to DFT's, to 45% of their starting temperature, and then to 300 K in a few ps. r²SCAN+rVV10 then relaxed each glass's atoms and volume at 0 K. Springs kept the hot anions from pairing. So fast a quench leaves more disorder than a real glass has, and the composition may really crystallise or unmix. VASP then calculated the cells in r²SCAN+rVV10 at one k-point, without spin. A cell counts as relaxed if no force is over 0.15 eV/Å. A learned potential proposes how the ions follow a strain or a field, and directions in which it slides are pinned. That can leave one cell's modulus a fifth too high. The moduli are Voigt's averages, an upper bound. Neighbours are counted within 1.32 times the cation's usual distance to its three nearest anions, and their means are over the cations. The mean bond length averages each kind of bond's median. The formation energy is from the elements' crystals and molecules, whose runs had their own cutoff and k-meshes, with no correction. The electrons' responses are plain r²SCAN's. ε∞ is from our DFT code, by perturbation theory on a 3×3×3 mesh, with the cells as VASP had relaxed them. The ions' part of κ is VASP's, with Born charges from a finite field at one k-point. The spectrum is VASP's, of independent electrons on a 3×3×3 mesh, with the empty bands raised by HSE06's shift. Tauc's line is fitted where α is 30,000 to 200,000 per cm, and no gap is given where it ends well below the cells' lowest transitions. The index is at 633 nm, from our DFT code's ε∞, with that spectrum's dispersion.", "check_against_measurements": {"summary": "Against measurements on dense films and bulk glasses of oxides and oxynitrides, this method's mean error, and its root-mean-square error in a change, were: density 1% low and 5% (45 cases); Young's modulus 18% low and 21% (29 cases); index 1% high and 3% (34 cases); dielectric constant κ 3% low and 37% (76 cases); Tauc gap 13% low and 23% (31 cases, and 1 with no value). Over amorphous materials of all sorts, they were 1% high and 2% for 50 bond lengths, and 1% high and 13% for 53 coordination numbers. No formation energy or thermal conductivity was compared. Those cases had ε∞ from VASP's finite field at one k-point, so the index and κ with our DFT code's ε∞ haven't been compared with measurements.", "properties": {"density": {"bar": "met", "least_change_taken_as_resolved": "12%"}, "Young's modulus": {"bar": "missed, with an error in a change of 21% (23% among films), against a bar of 11% and 64% for predicting no change", "least_change_taken_as_resolved": "26%"}, "refractive index": {"bar": "missed, with an error in a change of 4.1% among films, against a bar of 3.5% and 19% for predicting no change", "least_change_taken_as_resolved": "7%"}, "dielectric constant κ": {"bar": "missed, with an error in a change of 37% (45% among films), against a bar of 15% and 90% for predicting no change", "least_change_taken_as_resolved": "57%"}, "mean bond length": {"bar": "missed, with an error in a change of 2.7% among films, against a bar of 2% and 22% for predicting no change", "least_change_taken_as_resolved": "4%"}, "mean coordination number": {"bar": "missed, with an error in a change of 13% (15% among films), against a bar of 10% and 69% for predicting no change", "least_change_taken_as_resolved": "17%"}}}, "density_g_per_cm3": {"mean": 6.567, "standard_error": 0.037, "cells": 6}, "youngs_modulus_gpa": {"mean": 102.801, "standard_error": 3.477, "cells": 6}, "refractive_index": {"mean": 2.159, "standard_error": 0.004, "cells": 4}, "static_dielectric_constant": {"mean": 19.095, "standard_error": 0.692, "cells": 4}, "mean_coordination": {"mean": 5.578, "standard_error": 0.059, "cells": 6}, "mean_bond_length_angstrom": {"mean": 2.134, "standard_error": 0.003, "cells": 6}, "formation_energy_ev_per_atom": {"mean": -2.042, "standard_error": 0.013, "cells": 6}, "reuss_lower_bound_on_youngs_modulus_gpa": 84.015, "neighbours": {"Ga": {"O": {"number": 4.75, "median_distance_angstrom": 1.913}}, "In": {"O": {"number": 5.553, "median_distance_angstrom": 2.152}}, "O": {"Ga": {"number": 0.21, "median_distance_angstrom": 1.913}, "In": {"number": 2.884, "median_distance_angstrom": 2.152}, "Zr": {"number": 0.481, "median_distance_angstrom": 2.123}}, "Zr": {"O": {"number": 6.214, "median_distance_angstrom": 2.123}}}, "notes_on_the_results": {"remarks": ["1 of the 6 melts showed Bragg peaks at first, and ended amorphous only when cooled again, faster.", "HSE06's highest filled and lowest empty levels at Γ, which may be a defect's, lie 2.57, 2.62, 2.41, 2.48 eV apart in the cells. It puts the six levels on each side of the gap 1.07 eV further apart, on average, than r²SCAN does.", "No Tauc gap is given, since the fitted line ends below the cells' lowest transitions.", "The cells' own indices are 2.166, 2.156, 2.165, 2.148, and those cells' mean density is 6.596 g/cm³."]}, "run_times": ["r²SCAN response to a field in our DFT code, 4 runs (97 to 100 atoms): 28 to 34 s each on one H100."]}